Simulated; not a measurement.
{"formula": "Ba2CuTeO6", "space_group": "I4/mmm", "property": "relaxed structure and formation energy", "method": {"name": "r²SCAN", "program": "dft", "known_error": "On oxides and halides in our tests, it missed measured formation enthalpies by 0.07 eV per atom and volumes by 1% on average. Its competing phases and elements may have used one too. Put on one zero, their energies agreed within 0.13 meV per atom in nine of ten, but about one magnetic run in fifty ended in another state."}, "notes": ["A learned potential took the relaxation's first steps, and DFT finished it. No distortion of lower symmetry was looked for, except any that an order of spins or orbitals brings, so the crystal may be unstable against one.", "The values with spin–orbit coupling rest on a further run, with no atom moved and the spins started along c. All the others leave it out.", "The hull is built from a list of measured and predicted phases of these elements, in the same method. Most of those were relaxed by a learned potential and then loosely by DFT, which in a few left the potential's cell as it was.", "In our tests the cohesive energies of 22 transition metals missed by 0.4 eV per atom on average, and a compound carries its elements' errors in proportion.", "A label such as O1 counts that element's sites, in the structure's order.", "The formation energy is relative to bcc Ba, fcc Cu, trigonal Te and O₂ molecules.", "A real form can lie above another if it is made at high pressure or temperature. DFT can also misrank two forms, as r²SCAN puts rutile above anatase, and hcp Co above bcc.", "Its gap is called direct or indirect in the zone of the magnetic cell, which is twice as large as the crystal's primitive cell and folds its bands.", "r²SCAN can choose the wrong magnetic order, or give one to a crystal that really has none."], "caution": "Some of these results are doubtful; see the notes after them.", "values": {"formation_energy_eV_per_atom": -1.998, "energy_above_hull_meV_per_atom": 7, "cohesive_energy_eV_per_atom": 4.73, "band_gap_eV": 1.02, "gap_is_direct": false, "least_direct_gap_eV": 1.2, "density_g_per_cm3": 6.85, "volume_Å3_per_atom": 13.63, "magnetic_order": "antiferromagnetic", "kind_of_order_is_decided_in_this_method": true, "net_moment_μB_per_formula_unit": 0.0, "formation_energy_with_spin_orbit_eV_per_atom": -1.991, "band_gap_with_spin_orbit_eV": 1.01, "dimensions_of_bonding": 3, "is_polar": false, "nearest_neighbours_Å": {"Te–O": 1.91, "Cu–O": 1.99, "Ba–O": 2.81}, "neighbours": {"Ba": "12 O (4 at 2.81 and 8 at 2.94 Å) [BaO₁₂ cuboctahedron]", "Cu": "6 O (4 at 1.99 and 2 at 2.46 Å) [CuO₆ octahedron, uneven bonds]", "Te": "6 O (2 at 1.91 and 4 at 1.96 Å) [TeO₆ octahedron]", "O1": "1 Te at 1.91 Å, 1 Cu at 2.46 Å (Te–O–Cu 180°) and 4 Ba at 2.81 Å", "O2": "1 Te at 1.96 Å, 1 Cu at 1.99 Å (Te–O–Cu 180°) and 4 Ba at 2.94 Å"}, "shortest_distances_of_other_pairs_Å": {"Ba–Cu": 3.55, "Ba–Ba": 3.95}, "lowest_mixture_of_other_formulas": [{"formula": "Ba3Te2O9", "space_group": "P6_3/mmc", "share_of_atoms": 0.467, "formation_energy_eV_per_atom": -2.157, "structure_is_from": "the Materials Project"}, {"formula": "Ba3TeO6", "space_group": "P-1", "share_of_atoms": 0.333, "formation_energy_eV_per_atom": -2.497, "structure_is_by_analogy": true}, {"formula": "CuO", "space_group": "C2/c", "share_of_atoms": 0.2, "formation_energy_eV_per_atom": -0.771, "structure_is_from": "the Materials Project"}], "energy_above_that_mixture_meV_per_atom": -5}, "measured": ["Measured at an unlisted temperature, in space group I4/m: a = 5.590 Å and c = 8.643 Å (Iwanaga et al., Journal of Solid State Chemistry 147, 291, 1999; COD 1521262). The relaxed volume is 0.9% larger. The relaxed crystal is more symmetric than the measured one: its cell's shape differs by strains of up to 0.7%, and its atoms are displaced by up to 0.08 Å.", "Measured on Ba2CuTeO6 (I4/m): volume 13.50 Å³/atom (diffraction)."], "structure": {"cell": {"a": 5.588, "c": 8.729}, "sites": [["Ba", "4d", 0, 0.5, 0.25], ["Cu", "2a", 0, 0, 0], ["Te", "2b", 0, 0, 0.5], ["O", "4e", 0, 0, 0.2813], ["O", "8h", 0.2524, 0.2524, 0]], "relaxed_in": "r²SCAN", "before_relaxation": {"source": "a measured one from the Crystallography Open Database", "space_group": "I4/m", "cell": {"a": 5.59, "c": 8.643}, "sites": [["Ba", "4d", 0, 0.5, 0.25], ["Cu", "2a", 0, 0, 0], ["Te", "2b", 0, 0, 0.5], ["O", "4e", 0, 0, 0.281], ["O", "8h", 0.244, 0.263, 0]]}}, "notes_on_the_results": {"notes": ["The crystal's relaxation began in space group I4/m with 10 atoms in the primitive cell, and ended within 0.03 Å of the higher symmetry of space group I4/mmm.", "The crystal lies 7 meV per atom above another structure of this formula, one from the Materials Project in space group P-1. That structure has a formation energy of −2.005 eV per atom and 14.2 Å³ per atom, and is listed with 20 atoms in its primitive cell. On its own mesh of k-points, that structure's gap is 1.0 eV in r²SCAN (a full calculation may find another magnetic order, and a gap that differs by about 1 eV).", "Another structure of this formula, a measured one (COD 1521262) in space group I4/m, is level with the crystal, and has nearly the same volume.", "Without a U, the gap in r²SCAN of a compound with moments on an open d shell can be several times too narrow."]}, "run_times": {"relaxation_and_ground_state": ["r²SCAN single point, 6 runs: from 6 s (10 atoms, 5×5×5 k-mesh, light settings) to 20 s (20 atoms, 64 k-points, spin-polarised, light settings) on 4 vCPUs, summing to 68 s.", "r²SCAN single point, 3 runs (spin-polarised): from 6 s to 13 s (both of those: 20 atoms, 64 k-points, light settings) on 16 vCPUs, summing to 30 s.", "r²SCAN relaxation, 4 runs (spin-polarised): from 9 s (10 atoms, 5×5×5 k-mesh, 7 steps) to 22 s (20 atoms, 72 k-points, 6 steps) on 16 vCPUs, summing to 57 s.", "r²SCAN single point with band energies, 3 runs (20 atoms, 150 k-points, spin-polarised): from 16 s (bands at 17 k-points) to 27 s (bands at 79 k-points) on 16 vCPUs (AMD EPYC), summing to 69 s.", "r²SCAN+SOC single point with band energies (20 atoms, 30 k-points, bands at 12 k-points): 83 s on 16 vCPUs (AMD EPYC).", "Together these used 68 vCPU-minutes."]}}